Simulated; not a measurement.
{"formula": "Ca4FeO5", "space_group": "C2/m", "property": "relaxed structure and formation energy", "method": {"name": "r²SCAN+U (U = 2.5 eV on Fe)", "program": "dft", "known_error": "On oxides and halides with a U in our tests, it missed measured formation enthalpies by 0.03 eV per atom and volumes by 1% on average. Its competing phases and elements may have used any of our builds. Put on one zero, their energies agreed within 0.13 meV per atom in nine of ten, but about one magnetic run in fifty ended in another state."}, "notes": ["A learned potential took the relaxation's first steps, and DFT finished it. No distortion of lower symmetry was looked for, except any that an order of spins or orbitals brings, so the crystal may be unstable against one.", "The hull is built from a list of measured and predicted phases of these elements, in the same method. Most of those were relaxed by a learned potential and then loosely by DFT, which in a few left the potential's cell as it was.", "The energies of the metals with a U, and of O₂, F₂ and Cl₂, each have a shift that is fitted to measured formation enthalpies.", "A label such as Ca1 counts that element's sites, in the structure's order.", "The formation energy is relative to fcc Ca, Fe's fitted energy and O₂'s fitted energy.", "Our list of phases has no other structure of this formula, so none was compared.", "Its gap is called direct or indirect in the zone of the magnetic cell, which is 4 times as large as the crystal's primitive cell and folds its bands.", "In our tests on oxides, the gap in r²SCAN with a U missed measured ones by 0.5 eV on average, and was about as often too wide as too narrow.", "r²SCAN+U can choose the wrong magnetic order, or give one to a crystal that really has none.", "With a U, an order of the d orbitals can distort a crystal far more than it really does."], "caution": "Some of these results are doubtful; see the notes after them.", "values": {"formation_energy_eV_per_atom": -2.895, "energy_above_hull_meV_per_atom": 36, "band_gap_eV": 2.95, "gap_is_direct": true, "least_direct_gap_eV": 2.95, "density_g_per_cm3": 3.77, "volume_Å3_per_atom": 13.03, "magnetic_order": "antiferromagnetic", "kind_of_order_is_decided_in_this_method": true, "net_moment_μB_per_formula_unit": 0.0, "dimensions_of_bonding": 3, "is_polar": false, "nearest_neighbours_Å": {"Fe–O": 2.14, "Ca–O": 2.3}, "neighbours": {"Ca1": "6 O at 2.32 to 2.51 Å [CaO₆ octahedron, angles 85 to 93°]", "Ca2": "6 O at 2.30 to 2.39 Å [CaO₆ octahedron, angles 85 to 95°]", "Fe": "6 O (2 at 2.14, 2 at 2.36 and 2 at 2.37 Å) [FeO₆ octahedron, uneven bonds]", "O1": "4 Ca (2 at 2.30 and 2 at 2.33 Å) and 2 Fe at 2.37 Å", "O2": "1 Fe at 2.14 Å and 5 Ca at 2.38 to 2.51 Å", "O3": "5 Ca at 2.32 to 2.39 Å and 1 Fe at 2.36 Å"}, "shortest_distances_of_other_pairs_Å": {"Ca–Ca": 3.26, "Ca–Fe": 3.3}, "lowest_mixture_of_other_formulas": [{"formula": "CaO", "space_group": "Fm-3m", "share_of_atoms": 0.667, "formation_energy_eV_per_atom": -3.293, "structure_is_from": "the Materials Project"}, {"formula": "Ca2Fe2O5", "space_group": "Pnma", "share_of_atoms": 0.3, "formation_energy_eV_per_atom": -2.452, "structure_is_from": "the Materials Project"}, {"formula": "Fe", "share_of_atoms": 0.033}], "energy_above_that_mixture_meV_per_atom": 36}, "structure": {"cell": {"a": 10.411, "b": 4.744, "c": 7.349, "beta": 134.12}, "sites": [["Ca", "4i", 0.2062, 0, 0.6062], ["Ca", "4i", 0.4005, 0, 0.1975], ["Fe", "2a", 0, 0, 0], ["O", "2b", 0, 0.5, 0], ["O", "4i", 0.0908, 0, 0.8128], ["O", "4i", 0.299, 0, 0.3966]], "relaxed_in": "r²SCAN+U (U = 2.5 eV on Fe)", "before_relaxation": {"source": "a calculated one from the Alexandria database", "space_group": "I4", "cell": {"a": 7.508, "c": 4.787}, "sites": [["Ca", "8c", 0.1033, 0.2989, 0], ["Fe", "2a", 0, 0, 0.4693], ["O", "2a", 0, 0, 0.0315], ["O", "8c", 0.0961, 0.2927, 0.5032]]}}, "notes_on_the_results": {"notes": ["The crystal's relaxation began in space group I4 with 10 atoms in the primitive cell, and didn't keep that symmetry.", "Through its 6 O, each Ca shares edges with 9 Ca and 3 Fe, and corners with 5 Ca (Ca–O–Ca 171 to 180°) and 1 Fe. Through its 6 O, Fe shares edges with 12 Ca, and corners with 4 Ca and 2 Fe (Fe–O–Fe 180°).", "The lowest calculated mixture of competing phases rests on the fitted energy of Fe, with which that metal's compounds are usually off by 0.1 eV for each of its atoms, and seldom by over 0.3. Alloys and other metal-rich compounds of Fe are left out in r²SCAN+U, and one of them might lower the mixture.", "Occupations of the d shells' natural orbitals, out of 1 for each spin, with U = 2.5 eV on Fe: Fe, majority 1.00 × 4, 0.99 and minority 0.98, 0.14, 0.07, 0.04 × 2.", "The electrons with a U may settle in several states, and this is the lowest that a search found in this cell. The orbitals with a U have less symmetry than the starting structure, and the atoms were free to follow."]}, "run_times": {"relaxation_and_ground_state": ["The learned potential PET-OMat, first guess at the structure, which DFT may not use (10 atoms): 7 s on 4 vCPUs (AMD EPYC).", "r²SCAN+U single point (10 atoms, 81 k-points, spin-polarised): 22 s on 4 vCPUs (AMD EPYC).", "r²SCAN+U search for the lowest filling of the orbitals, 3 runs (spin-polarised, light settings): from 30 s to 98 s (both of those: 10 atoms, 3×3×3 k-mesh) on 4 vCPUs (AMD EPYC), summing to 2.8 min.", "r²SCAN+U single point, 16 runs: from 7 s (10 atoms, 45 k-points, light settings) to 24 s (10 atoms, 81 k-points, spin-polarised) on 4 vCPUs (AMD EPYC), summing to 5.0 min.", "r²SCAN+U single point, 5 runs (spin-polarised, light settings): from 10 s (20 atoms, 36 k-points) to 20 s (40 atoms, 18 k-points) on 16 vCPUs (AMD EPYC), summing to 74 s.", "r²SCAN+U relaxation (10 atoms, 81 k-points, spin-polarised, 10 steps): 64 s on 4 vCPUs (AMD EPYC).", "r²SCAN+U relaxation, 6 runs (spin-polarised): from 14 s (10 atoms, 75 k-points, 4 steps) to 2.6 min (40 atoms, 96 k-points, 6 steps) on 16 vCPUs (AMD EPYC), summing to 5.4 min.", "r²SCAN+U single point with band energies, 2 runs (40 atoms, 96 k-points, spin-polarised): 86 s (bands at 21 k-points) and 2.1 min (bands at 46 k-points) on 16 vCPUs (AMD EPYC).", "Together these used 3.4 vCPU-hours."]}}